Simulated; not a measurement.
{"material": "amorphous Si₅₃B₄₇ oxide", "family": "silicate glasses and oxynitrides", "design": {"base": "Si", "second": "B", "second_percent": 47, "third": null, "third_percent": 0, "fourth": null, "fourth_percent": 0, "nitrogen": 0}, "nominal_atomic_percent": {"B": 17.0, "O": 63.83, "Si": 19.17}, "method": "One cell of this glass, which learned potentials quenched from the melt and DFT then relaxed. One cell's values scatter about the glass's. Springs kept the hot anions from pairing. So fast a quench leaves more disorder than a real glass has, and the composition may really crystallise or unmix. VASP then calculated the cells in r²SCAN+rVV10 at one k-point, without spin. A cell counts as relaxed if no force is over 0.15 eV/Å. A learned potential proposes how the ions follow a strain or a field, and directions in which it slides are pinned. That can leave one cell's modulus a fifth too high. The moduli are Voigt's averages, an upper bound. Neighbours are counted within 1.32 times the cation's usual distance to its three nearest anions, and their means are over the cations. The mean bond length averages each kind of bond's median. The formation energy is from the elements' crystals and molecules, whose runs had their own cutoff and k-meshes, with no correction. The electrons' responses are plain r²SCAN's. The spectrum is of independent electrons on a finer mesh, with the empty bands raised by HSE06's shift. Tauc's line is fitted where α is 30,000 to 200,000 per cm, and no gap is given where it ends well below the cells' lowest transitions. The index is at 633 nm, from ε∞ in a finite field, with that spectrum's dispersion.", "check_against_measurements": {"summary": "Against measurements on dense films and bulk glasses of oxides and oxynitrides, this method's mean error, and its root-mean-square error in a change, were: density 1% low and 5% (45 cases); Young's modulus 18% low and 21% (29 cases); index 1% high and 3% (34 cases); dielectric constant κ 3% low and 37% (76 cases); Tauc gap 13% low and 23% (31 cases, and 1 with no value). Over amorphous materials of all sorts, they were 1% high and 2% for 50 bond lengths, and 1% high and 13% for 53 coordination numbers. No formation energy or thermal conductivity was compared.", "properties": {"density": {"bar": "met", "least_change_taken_as_resolved": "12%"}, "Young's modulus": {"bar": "missed, with an error in a change of 21% (23% among films), against a bar of 11% and 64% for predicting no change", "least_change_taken_as_resolved": "26%"}, "refractive index": {"bar": "missed, with an error in a change of 4.1% among films, against a bar of 3.5% and 19% for predicting no change", "least_change_taken_as_resolved": "7%"}, "dielectric constant κ": {"bar": "missed, with an error in a change of 37% (45% among films), against a bar of 15% and 90% for predicting no change", "least_change_taken_as_resolved": "57%"}, "Tauc gap": {"bar": "missed, with an error in a change of 23%, against a bar of 9% and 39% for predicting no change", "least_change_taken_as_resolved": "26%"}, "mean bond length": {"bar": "missed, with an error in a change of 2.7% among films, against a bar of 2% and 22% for predicting no change", "least_change_taken_as_resolved": "4%"}, "mean coordination number": {"bar": "missed, with an error in a change of 13% (15% among films), against a bar of 10% and 69% for predicting no change", "least_change_taken_as_resolved": "17%"}}}, "atoms_in_the_cell": {"B": 18, "O": 65, "Si": 19}, "density_g_per_cm3": 2.031, "youngs_modulus_gpa": 35.427, "mean_coordination": 3.514, "mean_bond_length_angstrom": 1.513, "formation_energy_ev_per_atom": -2.783, "static_dielectric_constant": 3.486, "refractive_index": 1.455, "tauc_gap_ev": 8.522, "bulk_modulus_gpa": 24.79, "shear_modulus_gpa": 14.038, "electronic_dielectric_constant": 2.097, "hse06_gap_between_levels_at_gamma_ev": 7.437, "failures": [], "structure_from_the_learned_potential": {"cubic_cell_side_angstrom": 11.291, "positions_angstrom": {"B": [[8.374, 10.917, 6.542], [8.605, 4.386, 0.887], [5.149, 9.165, 3.792], [0.522, 2.961, 11.051], [11.09, 4.249, 8.962], [5.02, 5.957, 0.054], [0.106, 9.807, 1.46], [0.161, 2.044, 2.041], [3.226, 5.72, 4.131], [5.538, 9.625, 10.824], [10.804, 1.82, 4.277], [3.982, 0.061, 3.974], [8.77, 10.695, 10.879], [0.945, 7.623, 9.479], [3.549, 4.213, 2.256], [7.562, 3.472, 3.045], [8.555, 1.998, 7.036], [10.655, 5.378, 2.044]], "O": [[5.892, 10.929, 10.556], [8.27, 4.302, 10.861], [10.42, 1.949, 2.949], [5.646, 1.07, 1.422], [2.669, 10.987, 4.031], [4.308, 1.343, 3.693], [4.315, 8.626, 2.861], [8.134, 0.947, 6.247], [6.609, 4.294, 8.816], [11.204, 2.836, 0.98], [10.793, 4.761, 3.261], [6.21, 8.457, 4.265], [6.433, 2.788, 3.377], [9.552, 5.286, 1.262], [9.05, 0.523, 10.172], [6.557, 2.299, 10.55], [9.535, 1.806, 7.995], [0.481, 10.346, 0.259], [2.908, 3.999, 6.66], [0.64, 10.21, 2.647], [5.127, 6.762, 1.167], [9.081, 10.578, 7.66], [7.939, 3.189, 6.861], [4.49, 9.311, 0.356], [4.055, 6.118, 7.822], [1.352, 1.409, 2.302], [9.59, 7.302, 7.431], [8.518, 7.501, 5.026], [10.068, 5.107, 8.674], [8.418, 9.411, 3.238], [4.119, 1.627, 10.544], [1.774, 6.585, 9.189], [2.909, 4.297, 9.271], [5.504, 4.323, 6.452], [3.738, 6.103, 5.317], [8.315, 4.028, 4.031], [0.386, 6.162, 1.568], [8.584, 10.69, 0.946], [0.637, 3.79, 7.983], [7.968, 8.097, 0.927], [10.912, 7.412, 9.713], [11.256, 11.127, 9.029], [7.858, 9.964, 5.733], [11.241, 3.906, 10.272], [8.347, 6.953, 9.759], [2.588, 7.596, 1.197], [2.408, 11.125, 9.92], [4.123, 6.39, 10.412], [10.393, 8.885, 1.521], [2.707, 4.92, 1.433], [4.964, 10.442, 4.24], [7.577, 5.79, 6.833], [9.894, 5.36, 5.631], [0.322, 0.769, 4.622], [1.432, 8.879, 9.52], [2.246, 6.441, 3.521], [7.863, 3.596, 1.725], [8.754, 9.508, 10.182], [2.589, 1.93, 8.337], [4.243, 3.157, 1.793], [1.545, 2.152, 10.733], [5.748, 4.821, 11.223], [6.283, 8.597, 10.281], [3.734, 4.574, 3.565], [10.452, 2.837, 5.108]], "Si": [[4.099, 5.115, 6.543], [1.005, 10.349, 10.012], [8.896, 6.487, 6.217], [7.832, 8.229, 10.59], [9.723, 6.666, 8.922], [2.689, 1.409, 9.875], [6.779, 3.897, 10.361], [3.23, 5.882, 9.188], [2.228, 3.475, 8.028], [7.745, 8.844, 4.596], [9.852, 4.242, 4.484], [6.921, 4.377, 7.238], [9.754, 0.346, 8.703], [5.551, 1.153, 11.095], [1.942, 6.291, 1.928], [8.826, 9.243, 1.705], [5.199, 2.105, 2.588], [1.276, 0.188, 3.408], [4.149, 8.071, 1.359]]}}, "structure_relaxed_by_dft": {"cubic_cell_side_angstrom": 11.306, "positions_angstrom": {"B": [[8.377, 10.959, 6.552], [8.653, 4.37, 0.86], [5.141, 9.18, 3.813], [0.53, 2.979, 11.077], [11.097, 4.23, 8.953], [5.061, 5.955, 0.048], [0.065, 9.816, 1.493], [0.147, 2.076, 2.056], [3.228, 5.697, 4.111], [5.58, 9.636, 10.814], [10.809, 1.85, 4.297], [3.978, 0.079, 3.961], [8.777, 10.697, 10.932], [0.953, 7.619, 9.504], [3.549, 4.207, 2.214], [7.585, 3.485, 3.028], [8.596, 2.026, 7.037], [10.68, 5.39, 2.024]], "O": [[5.93, 10.944, 10.553], [8.31, 4.271, 10.848], [10.419, 1.986, 2.966], [5.665, 1.069, 1.406], [2.662, 11.031, 4.03], [4.309, 1.358, 3.657], [4.353, 8.639, 2.843], [8.212, 0.98, 6.218], [6.612, 4.296, 8.821], [11.218, 2.874, 0.992], [10.801, 4.789, 3.253], [6.17, 8.465, 4.356], [6.435, 2.822, 3.34], [9.587, 5.293, 1.225], [9.018, 0.521, 10.219], [6.562, 2.299, 10.542], [9.536, 1.825, 8.039], [0.406, 10.336, 0.273], [2.945, 3.956, 6.679], [0.624, 10.243, 2.661], [5.137, 6.769, 1.161], [9.022, 10.62, 7.713], [7.975, 3.215, 6.866], [4.532, 9.317, 0.334], [4.074, 6.094, 7.815], [1.334, 1.431, 2.324], [9.629, 7.31, 7.467], [8.504, 7.537, 5.077], [10.066, 5.08, 8.657], [8.342, 9.399, 3.253], [4.129, 1.594, 10.549], [1.83, 6.626, 9.205], [2.908, 4.301, 9.282], [5.54, 4.329, 6.439], [3.731, 6.059, 5.309], [8.323, 4.045, 4.028], [0.405, 6.173, 1.558], [8.574, 10.685, 0.981], [0.647, 3.79, 7.976], [7.96, 8.09, 0.931], [10.95, 7.336, 9.758], [11.23, 11.163, 9.072], [7.856, 10.008, 5.748], [11.251, 3.889, 10.263], [8.375, 6.94, 9.783], [2.61, 7.622, 1.167], [2.356, 11.141, 9.99], [4.178, 6.371, 10.401], [10.372, 8.886, 1.595], [2.728, 4.943, 1.39], [4.954, 10.469, 4.224], [7.605, 5.808, 6.872], [9.902, 5.403, 5.619], [0.306, 0.794, 4.638], [1.369, 8.903, 9.533], [2.284, 6.457, 3.485], [7.926, 3.579, 1.711], [8.808, 9.502, 10.236], [2.569, 1.915, 8.381], [4.256, 3.161, 1.744], [1.579, 2.186, 10.797], [5.808, 4.828, 11.251], [6.327, 8.611, 10.265], [3.712, 4.542, 3.537], [10.465, 2.878, 5.122]], "Si": [[4.118, 5.089, 6.539], [0.952, 10.364, 10.052], [8.915, 6.517, 6.247], [7.865, 8.223, 10.604], [9.747, 6.639, 8.948], [2.679, 1.401, 9.922], [6.807, 3.893, 10.364], [3.259, 5.883, 9.192], [2.236, 3.461, 8.046], [7.711, 8.864, 4.641], [9.859, 4.276, 4.48], [6.946, 4.39, 7.248], [9.726, 0.36, 8.75], [5.571, 1.145, 11.093], [1.963, 6.313, 1.894], [8.799, 9.231, 1.737], [5.209, 2.117, 2.559], [1.26, 0.202, 3.425], [4.173, 8.091, 1.344]]}}, "run_times": ["melt and quench on the learned potential PET-MAD-S 1.6, 6 runs (97 to 102 atoms): 3,824 to 8,134 s each on 4 vCPUs (AMD EPYC, Intel Xeon).", "r²SCAN+rVV10 relaxation in VASP, 6 runs (97 to 102 atoms): 249 to 910 s each on 16 vCPUs (AMD EPYC, Intel Xeon).", "r²SCAN response to a field in VASP, 4 runs (97 to 102 atoms): 766 to 1,856 s each on 16 vCPUs (AMD EPYC, Intel Xeon).", "r²SCAN response to a field in VASP (again, by damped steps, as the Born charges had missed their sum rule), 2 runs (97 to 102 atoms): 1,019 to 1,504 s each on 16 vCPUs (AMD EPYC, Intel Xeon).", "r²SCAN+rVV10 force constants in VASP, 4 runs (97 to 102 atoms): 427 to 870 s each on 16 vCPUs (AMD EPYC, Intel Xeon).", "r²SCAN+rVV10 elastic constants in VASP, 6 runs (97 to 102 atoms): 722 to 1,145 s each on 16 vCPUs (AMD EPYC, Intel Xeon).", "HSE06 levels in VASP, 4 runs (97 to 102 atoms): 106 to 145 s each on 16 vCPUs (AMD EPYC, Intel Xeon).", "r²SCAN optical spectrum in VASP, 4 runs (97 to 102 atoms): 299 to 399 s each on 16 vCPUs (AMD EPYC, Intel Xeon)."]}